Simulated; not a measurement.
{"material": "Lu2Cu2In", "space_group": "P4/mbm (127)", "method": "Plane-wave PAW DFT in our DFT code, on a perfect, fully ordered crystal, which may really be disordered, or stable only at another pressure or temperature. The main method, r²SCAN, relaxed it at 0 K within its space group, and searched its primitive cell for a lower electronic or magnetic state. Its Fermi surface is in r²SCAN, PBEsol, LAK (the meta-GGA of Lebeda, Aschebrock and Kümmel), HSE06 and r²SCAN with spin–orbit coupling, all from that structure and any moments, with no further search. Spin–orbit coupling is left out unless it's named. The interpolated bands were cut into sheets at a row of energies, for a thermal mean at 295 K, and Chambers's formula was summed over the electrons' semiclassical orbits on them, without magnetic breakdown. Except in any section on phonons, the scattering isn't calculated. Every state is assumed to have either the same mean free path λ or the same relaxation time, whose size then cancels from the weak-field Hall coefficient. In r²SCAN, PBEsol, LAK, HSE06 and r²SCAN with spin–orbit coupling the sheets are the program's coarser ones, since the run with the usual ones failed. The Hall tensors for assumed scattering in r²SCAN, PBEsol, LAK, HSE06 and r²SCAN with spin–orbit coupling, at 295 K, and any bands' parts of them, come instead from further runs, in which our own code summed the weak-field limit of Chambers's formula over the sheets' triangles, with no orbits. Those sheets were cut at the usual accuracy.", "definitions": "The Hall tensor R is that of E = (R B) × J, and is negative for electrons. Its mean is a third of its trace. The Hall density is 1/|eR|, from that mean, and counts the carriers only for a single round pocket. ρλ is the resistivity times an equal path, and its mean is that of the mean conductivity. The Hall mobility is the size of the mean R over the mean resistivity, so in an anisotropic metal it mixes directions. It's left out where the anisotropy is extreme, or puts it above the mobility for every choice of axes. The ballistic conductance is per area of the named plane. x lies along a, y in the plane of a and b, and z at right angles to both.", "tests": "Our tests, as shares of a Hall tensor's largest component (or of 0.5e-10 m³/C, if that is more), for assumed scattering: in the main method, finer meshes and sheets moved about 4,000 metals' tensors at 0 K by a median 0.3%, about one in 100 by over 10%, and the worst by 56%. Our own sum over the triangles stands in for the orbits where the usual sheets failed, where ρλ differs over tenfold between directions, or where the tensors at 0 and 295 K lie very far apart. In PBEsol, VASP with BoltzTraP2 repeated 131 cells of up to 8 atoms within a median 2.5% for equal paths and 5% for equal times, though a tenth were over about 20% off, and the worst 73%. The finer settings moved the mean transverse magnetoresistance at 100 T nm by a median 0.3% of itself and up to 20%, where it's over 0.001%. HSE06's k-mesh is twice as coarse as the others', and neither it nor the phonons' meshes were tested.", "lab_check": "Our Hall coefficients missed their lab check, which was fixed beforehand for equal paths. In 15 nonmagnetic compounds at room temperature, two of them silicides and none an aluminide, the main method's differed from the measured ones by a median 59%, with one sign wrong, and 5 of 14 elements' signs were wrong too. For equal times the compounds' differed by 57%, with no sign wrong. With the phonons' own scattering they differed by 39%, with no sign wrong, in the 14 that gave a value. Most of the measurements are of films or were read off figures, and three doubtful ones were left out. Other studies of three of our worst misses, which we looked for only afterwards, differ from those used by up to tenfold and lie nearer to ours, so these figures may overstate our errors up to twofold.", "series": ["Crystals in P4/mbm with 4 Cu, 2 In and 4 X in the primitive cell: Hall coefficients", "Crystals in P4/mbm with 2 In, 4 Lu and 4 X in the primitive cell: Hall coefficients"], "doubts": ["Some of these results are doubtful; see the notes after them."], "with_the_phonons'_scattering": "Its phonons weren't calculated, so its stability is unchecked too.", "Hall_coefficient_at_295_K_for_assumed_scattering_1e-10_m3_C": {"r²SCAN": {"equal_mean_free_paths": {"field along a": 1.91, "field along c": 0.86, "mean": 1.56}, "equal_relaxation_times": {"field along a": 2.44, "field along c": 2.53, "mean": 2.47}}, "PBEsol": {"equal_mean_free_paths": {"field along a": 1.28, "field along c": 1.11, "mean": 1.23}, "equal_relaxation_times": {"field along a": 1.84, "field along c": 1.84, "mean": 1.84}}, "LAK": {"equal_mean_free_paths": {"field along a": 2.02, "field along c": 0.847, "mean": 1.63}, "equal_relaxation_times": {"field along a": 2.66, "field along c": 2.57, "mean": 2.63}}, "HSE06": {"equal_mean_free_paths": {"field along a": 1.83, "field along c": 0.491, "mean": 1.38}, "equal_relaxation_times": {"field along a": 2.26, "field along c": 1.13, "mean": 1.88}}, "r²SCAN with spin–orbit coupling": {"equal_mean_free_paths": {"field along a": 1.95, "field along c": 0.953, "mean": 1.62}, "equal_relaxation_times": {"field along a": 2.35, "field along c": 2.46, "mean": 2.38}}}, "its_mean_for_equal_paths": {"sign": "All 5 methods with a value have it positive, though they share that assumption.", "range_across_methods_1e-10_m3_C": 0.4, "as_percent_of_their_mean_size": 27.0}, "from_that_mean": {"r²SCAN": {"sign": "as of holes", "Hall_density_1e22_per_cm3": 4.01, "Hall_density_per_atom": 0.789, "Hall_mobility_for_each_nm_of_path_cm2_V_s": 1.26}, "PBEsol": {"sign": "as of holes", "Hall_density_1e22_per_cm3": 5.09, "Hall_density_per_atom": 1.0, "Hall_mobility_for_each_nm_of_path_cm2_V_s": 1.0}, "LAK": {"sign": "as of holes", "Hall_density_1e22_per_cm3": 3.83, "Hall_density_per_atom": 0.753, "Hall_mobility_for_each_nm_of_path_cm2_V_s": 1.31}, "HSE06": {"sign": "as of holes", "Hall_density_1e22_per_cm3": 4.51, "Hall_density_per_atom": 0.888, "Hall_mobility_for_each_nm_of_path_cm2_V_s": 1.12}, "r²SCAN with spin–orbit coupling": {"sign": "as of holes", "Hall_density_1e22_per_cm3": 3.86, "Hall_density_per_atom": 0.759, "Hall_mobility_for_each_nm_of_path_cm2_V_s": 1.28}}, "by_band_in_r²SCAN_for_equal_paths": {"about": "The bands near the Fermi level, upwards in energy, but for those with next to no part. Two that a screw axis sticks together on a face of the zone count as one.", "bands": [{"percent_of_the_conductivity": 39.7, "part_of_the_mean_Hall_coefficient_1e-10_m3_C": 2.46}, {"percent_of_the_conductivity": 32.2, "part_of_the_mean_Hall_coefficient_1e-10_m3_C": -0.606}, {"percent_of_the_conductivity": 28.0, "part_of_the_mean_Hall_coefficient_1e-10_m3_C": -0.293}]}, "magnetoresistance": {"about": "The rise of the resistivity in a field, in % and to no finer than 0.001, for equal paths. It depends only on the field times the path. A mean is over fields and currents along x, y and z. These values have no lab check.", "transverse_mean": {"r²SCAN": {"100 T nm": 3.2, "1000 T nm": 47.0}, "PBEsol": {"100 T nm": 3.4, "1000 T nm": 50.0}, "LAK": {"100 T nm": 3.0, "1000 T nm": 45.0}, "HSE06": {"100 T nm": 3.3, "1000 T nm": 48.0}, "r²SCAN with spin–orbit coupling": {"100 T nm": 3.9, "1000 T nm": 58.0}}, "longitudinal_mean": {"r²SCAN": {"100 T nm": 1.2, "1000 T nm": 17.0}, "PBEsol": {"100 T nm": 1.3, "1000 T nm": 18.0}, "LAK": {"100 T nm": 1.1, "1000 T nm": 16.0}, "HSE06": {"100 T nm": 1.2, "1000 T nm": 18.0}, "r²SCAN with spin–orbit coupling": {"100 T nm": 0.96, "1000 T nm": 15.0}}, "in_r²SCAN_at_100_T_nm": {"field along x": {"current along x": 1.7, "current along y": 4.1, "current along z": 1.8}, "field along y": {"current along x": 4.1, "current along y": 1.7, "current along z": 1.8}, "field along z": {"current along x": 3.8, "current along y": 3.8, "current along z": 0.34}}}, "Fermi_surface": {"r²SCAN": {"rho_lambda_1e-16_ohm_m2": {"along a": 17.4, "along c": 7.85, "mean": 12.4}, "mean_speed_1e5_m_s": 5.13, "ballistic_conductance_1e15_S_m2": {"(001)": 0.742, "(100)": 0.461, "(110)": 0.441, "(101)": 0.744, "(111)": 0.726}}, "PBEsol": {"rho_lambda_1e-16_ohm_m2": {"along a": 16.1, "along c": 8.28, "mean": 12.3}, "mean_speed_1e5_m_s": 4.7, "ballistic_conductance_1e15_S_m2": {"(001)": 0.718, "(100)": 0.488, "(110)": 0.467, "(101)": 0.726, "(111)": 0.714}}, "LAK": {"rho_lambda_1e-16_ohm_m2": {"along a": 18.1, "along c": 7.68, "mean": 12.5}, "mean_speed_1e5_m_s": 5.35, "ballistic_conductance_1e15_S_m2": {"(001)": 0.752, "(100)": 0.447, "(110)": 0.426, "(101)": 0.75, "(111)": 0.729}}, "HSE06": {"rho_lambda_1e-16_ohm_m2": {"along a": 17.5, "along c": 7.83, "mean": 12.4}, "mean_speed_1e5_m_s": 5.75, "ballistic_conductance_1e15_S_m2": {"(001)": 0.748, "(100)": 0.461, "(110)": 0.439, "(101)": 0.745, "(111)": 0.725}}, "r²SCAN with spin–orbit coupling": {"rho_lambda_1e-16_ohm_m2": {"along a": 18.1, "along c": 7.92, "mean": 12.7}, "mean_speed_1e5_m_s": 4.96, "ballistic_conductance_1e15_S_m2": {"(001)": 0.735, "(100)": 0.448, "(110)": 0.425, "(101)": 0.734, "(111)": 0.713}}}, "at_0_K": {"Hall_coefficient_1e-10_m3_C": {"r²SCAN": {"equal_mean_free_paths": {"field along a": 2.2, "field along c": 0.881, "mean": 1.76}, "equal_relaxation_times": {"field along a": 2.66, "field along c": 3.29, "mean": 2.87}}}, "largest_change_of_a_component_with_finer_meshes_and_sheets_in_r²SCAN": {"equal_mean_free_paths": {"1e-10_m3_C": 0.01, "percent_of_the_largest_component": 0.5}, "equal_relaxation_times": {"1e-10_m3_C": 0.027, "percent_of_the_largest_component": 0.8}}}, "copper_calculated_likewise": {"Hall_coefficient_at_295_K_1e-10_m3_C": {"with_the_phonons'_scattering": {"r²SCAN": -0.399, "PBEsol": -0.389, "RPBE": -0.477}, "equal_mean_free_paths": {"r²SCAN": -0.357, "PBEsol": -0.358, "LAK": -0.35, "HSE06": -0.375}, "equal_relaxation_times": {"r²SCAN": -0.452, "PBEsol": -0.453, "LAK": -0.444, "HSE06": -0.472}}, "transverse_magnetoresistance_at_100_T_nm_percent": {"r²SCAN": 0.027, "PBEsol": 0.027, "LAK": 0.027, "HSE06": 0.028}}, "structure_in_r²SCAN": {"conventional_cell": {"lengths_A": [7.3538, 7.3538, 3.6402], "angles_deg": [90.0, 90.0, 90.0]}, "primitive_vectors_A": [[7.3538, 0.0, 0.0], [0.0, 7.3538, 0.0], [0.0, 0.0, 3.6402]], "fractional_sites": [["Lu", 0.1706, 0.6706, 0.0], ["Lu", 0.8294, 0.3294, 0.0], ["Lu", 0.3294, 0.1706, 0.0], ["Lu", 0.6706, 0.8294, 0.0], ["Cu", 0.3785, 0.8785, 0.5], ["Cu", 0.6215, 0.1215, 0.5], ["Cu", 0.1215, 0.3785, 0.5], ["Cu", 0.8785, 0.6215, 0.5], ["In", 0.0, 0.0, 0.5], ["In", 0.5, 0.5, 0.5]]}, "notes_on_the_results": {"doubts": ["In HSE06 the program warned of a possible lower state, with a gap or unpaired spins, though true metals can get that warning too. None was searched for.", "In r²SCAN its ρλ differs 2.2-fold between directions, so a polycrystal's Hall coefficient can lie far from this mean."]}, "run_times": ["r²SCAN relaxation of the crystal, with a search for lower electronic states, in our DFT code (10 atoms): 253 s on 32 vCPUs (Intel Xeon).", "r²SCAN Fermi sheets at 295 K, with their orbits in a magnetic field, in our DFT code, in which at least one calculation stopped for want of memory: 151 s on 16 vCPUs (Intel Xeon).", "r²SCAN Fermi sheets at 295 K, with their orbits in a magnetic field, in our DFT code (10 atoms): 81 s on 16 vCPUs (AMD EPYC 9755).", "r²SCAN Fermi sheets at 0 K, with their orbits in a magnetic field, in our DFT code, 2 runs (10 atoms): 117 to 137 s each on 16 vCPUs (AMD EPYC 9755, Intel Xeon).", "PBEsol Fermi sheets at 295 K, with their orbits in a magnetic field, in our DFT code, in which at least one calculation stopped for want of memory: 82 s on 16 vCPUs (AMD EPYC 9755).", "PBEsol Fermi sheets at 295 K, with their orbits in a magnetic field, in our DFT code (10 atoms): 36 s on 16 vCPUs (AMD EPYC).", "LAK Fermi sheets at 295 K, with their orbits in a magnetic field, in our DFT code, in which at least one calculation stopped for want of memory: 134 s on 16 vCPUs (Intel Xeon).", "LAK Fermi sheets at 295 K, with their orbits in a magnetic field, in our DFT code (10 atoms): 35 s on 16 vCPUs (AMD EPYC).", "HSE06 Fermi sheets at 295 K, with their orbits in a magnetic field, in our DFT code, in which at least one calculation stopped for want of memory: 177 s on 16 vCPUs (Intel Xeon).", "HSE06 Fermi sheets at 295 K, with their orbits in a magnetic field, in our DFT code (10 atoms): 50 s on 16 vCPUs (AMD EPYC).", "r²SCAN with spin–orbit coupling Fermi sheets at 295 K, with their orbits in a magnetic field, in our DFT code, in which at least one calculation stopped for want of memory: 450 s on 16 vCPUs (Intel Xeon).", "r²SCAN with spin–orbit coupling Fermi sheets at 295 K, with their orbits in a magnetic field, in our DFT code (10 atoms): 162 s on 16 vCPUs (AMD EPYC 9755).", "r²SCAN Fermi sheets at 295 K, for the sum over their triangles, in our DFT code (10 atoms): 329 s on 16 vCPUs (AMD EPYC).", "PBEsol Fermi sheets at 295 K, for the sum over their triangles, in our DFT code, 2 runs (10 atoms): 76 to 322 s each on 16 vCPUs (AMD EPYC, Intel Xeon).", "LAK Fermi sheets at 295 K, for the sum over their triangles, in our DFT code, 2 runs (10 atoms): 22 to 384 s each on 16 vCPUs (AMD EPYC, Intel Xeon).", "HSE06 Fermi sheets at 295 K, for the sum over their triangles, in our DFT code, 2 runs (10 atoms): 84 to 604 s each on 16 vCPUs (AMD EPYC).", "r²SCAN with spin–orbit coupling Fermi sheets at 295 K, for the sum over their triangles, in our DFT code (10 atoms): 150 s on 16 vCPUs (AMD EPYC).", "r²SCAN with spin–orbit coupling Fermi sheets at 295 K, for the sum over their triangles, in our DFT code, in which at least one calculation stopped for want of memory: 237 s on 16 vCPUs (Intel Xeon).", "r²SCAN with spin–orbit coupling Fermi sheets at 295 K, for the sum over their triangles, in our DFT code (10 atoms): 1,498 s on 32 vCPUs (Intel Xeon)."]}